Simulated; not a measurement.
{"formula": "Cs2EuSnCl6", "space_group": "Fm-3m", "property": "relaxed structure and formation energy", "method": {"name": "r²SCAN+rVV10", "program": "dft"}, "notes": ["A learned potential took the relaxation's first steps, and DFT finished it. No distortion of lower symmetry was looked for, except any that an order of spins or orbitals brings, so the crystal may be unstable against one.", "The values with spin–orbit coupling rest on a further run, with no atom moved and the spins started along c. All the others leave it out.", "The hull is built from a list of measured and predicted phases of these elements, in the same method. Most of those were relaxed by a learned potential and then loosely by DFT, which in a few left the potential's cell as it was.", "Our list of phases has no other structure of this formula, so none was compared.", "r²SCAN can make the volume of a compound of divalent Eu 5% too small.", "With spin–orbit coupling a gap in r²SCAN+rVV10 is usually too narrow, so it needn't be nearer the real one than the gap without.", "r²SCAN+rVV10 can choose the wrong magnetic order, or give one to a crystal that really has none."], "values": {"formation_energy_eV_per_atom": -2.146, "energy_above_hull_meV_per_atom": 48, "cohesive_energy_eV_per_atom": 3.67, "band_gap_eV": 1.0, "gap_is_direct": true, "least_direct_gap_eV": 1.0, "density_g_per_cm3": 3.6, "volume_Å3_per_atom": 34.52, "magnetic_order": "ferromagnetic", "kind_of_order_is_decided_in_this_method": true, "net_moment_μB_per_formula_unit": 7.0, "formation_energy_with_spin_orbit_eV_per_atom": -2.141, "band_gap_with_spin_orbit_eV": 0.63, "dimensions_of_bonding": 3, "is_polar": false, "nearest_neighbours_Å": {"Sn–Cl": 2.78, "Eu–Cl": 2.79, "Cs–Cl": 3.94}, "neighbours": {"Cs": "12 Cl at 3.94 Å [CsCl₁₂ cuboctahedron]", "Eu": "6 Cl at 2.79 Å [EuCl₆ octahedron]", "Sn": "6 Cl at 2.78 Å [SnCl₆ octahedron]", "Cl": "1 Sn at 2.78 Å, 1 Eu at 2.79 Å and 4 Cs at 3.94 Å"}, "lowest_mixture_of_other_formulas": [{"formula": "CsSnCl3", "space_group": "P2_1/c", "share_of_atoms": 0.458, "formation_energy_eV_per_atom": -1.724, "structure_is_from": "the Materials Project"}, {"formula": "Eu6Cl13", "space_group": "C2/c", "share_of_atoms": 0.317, "formation_energy_eV_per_atom": -2.831, "structure_is_by_analogy": true}, {"formula": "CsCl", "space_group": "Pm-3m", "share_of_atoms": 0.217, "formation_energy_eV_per_atom": -2.341, "structure_is_from": "the Materials Project"}, {"formula": "Sn", "share_of_atoms": 0.008}], "energy_above_that_mixture_meV_per_atom": 48}, "structure": {"cell": {"a": 11.136}, "sites": [["Cs", "8c", 0.25, 0.25, 0.25], ["Eu", "4a", 0, 0, 0], ["Sn", "4b", 0.5, 0.5, 0.5], ["Cl", "24e", 0.2501, 0, 0]], "relaxed_in": "r²SCAN+rVV10", "before_relaxation": {"source": "a calculated one from the Alexandria database", "space_group": "Fm-3m", "cell": {"a": 11.333}, "sites": [["Cs", "8c", 0.25, 0.25, 0.25], ["Eu", "4a", 0, 0, 0], ["Sn", "4b", 0.5, 0.5, 0.5], ["Cl", "24e", 0.2497, 0, 0]]}}, "notes_on_the_results": {"notes": ["Through its 6 Cl, Eu shares corners with 6 Sn. Through its 6 Cl, Sn shares corners with 6 Eu. That count leaves out Cs.", "The formation energy is relative to bcc Cs, distorted bcc Eu (antiferromagnetic in r²SCAN+rVV10), grey Sn and Cl₂ molecules.", "The spins lie 7.9 Å or more apart and hardly couple, so they would be paramagnetic at all but the lowest temperatures.", "The band gap is direct, at L. Both edges of the gap belong to the majority spin. r²SCAN puts europium's filled 4f states too high, so the real gap may be much wider than r²SCAN's."], "on_the_method": {"known_error": "On compounds with a large volume per atom in our tests, it missed measured formation enthalpies by 0.06 eV per atom and volumes by 1.7% on average. Its competing phases and elements may have used any of our builds. Put on one zero, their energies agreed within 0.13 meV per atom in nine of ten, but about one magnetic run in fifty ended in another state."}}, "run_times": {"relaxation_and_ground_state": ["The learned potential PET-OMat, first guess at the structure, which DFT may not use (10 atoms): 11 s on 4 vCPUs (AMD EPYC).", "r²SCAN+rVV10 single point, 7 runs (spin-polarised): from 14 s (10 atoms, 16 k-points, light settings) to 32 s (10 atoms, 128 k-points) on 4 vCPUs (Intel Xeon), summing to 2.6 min.", "r²SCAN+rVV10 single point (20 atoms, 64 k-points, spin-polarised): 25 s on 16 vCPUs (Intel Xeon).", "r²SCAN+rVV10 relaxation (10 atoms, 3×3×3 k-mesh, spin-polarised, 5 steps): 33 s on 4 vCPUs (Intel Xeon).", "r²SCAN+rVV10 single point with band energies (10 atoms, 128 k-points, bands at 20 k-points, spin-polarised): 12 s on 16 vCPUs (Intel Xeon).", "r²SCAN+rVV10 single point with band energies, 2 runs (10 atoms, spin-polarised): 26 s (16 k-points, bands at 9 k-points) and 41 s (128 k-points, bands at 6 k-points) on 4 vCPUs (Intel Xeon).", "r²SCAN+rVV10+SOC single point with band energies, 2 runs (10 atoms, 16 k-points): 10 s (with a search for the band edges over many further k-points) and 21 s (bands at 9 k-points) on 16 vCPUs.", "Together these used 36 vCPU-minutes."]}}